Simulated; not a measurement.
{"formula": "AgCoScF6", "space_group": "P-31c", "property": "electric field gradients and quadrupole couplings", "method": {"name": "r²SCAN+U (U = 2.3 eV on Co)", "program": "dft", "known_error": "In our tests on 74 crystals, none a known magnet or with a U, 83 quadrupole couplings lay typically 10% from the measured ones, but small ones can be far off, and in four salts with nearly degenerate d orbitals Fe's Mössbauer splittings were mostly 1.6 to 3 times too large."}, "notes": ["The gradients are for atoms at rest. Vzz is the tensor's principal value of largest size. A coupling is the size of eQVzz/h, for the isotope's tabulated quadrupole moment Q (Stone, IAEA, INDC(NDS)-0833, 2021).", "The gradients are those of the magnetic state, whose order, uneven filling of the orbitals or slight distortion can give a site a gradient or an asymmetry that the structure's symmetry forbids. Where it makes a site's atoms differ, the largest is given. An NQR line leaves out the hyperfine field of that order, which would split it.", "The remaining notes are on the crystal's structure and ground state.", "In our tests on five chlorides and bromides, the gap in r²SCAN with a U was up to 1.5 eV too narrow. We have tested no fluoride, whose gap may be several eV too narrow.", "r²SCAN+U can choose the wrong magnetic order, or give one to a crystal that really has none."], "caution": "The crystal's structure or ground state is in some doubt; see the notes after the results.", "structure": {"cell": {"a": 5.462, "c": 10.009}, "sites": [["Ag", "2b", 0, 0, 0], ["Co", "2c", "1/3", "2/3", 0.25], ["Sc", "2d", "2/3", "1/3", 0.25], ["F", "12i", 0.0033, 0.3685, 0.6434]], "relaxed_in": "r²SCAN+U (U = 2.3 eV on Co)", "starting_structure": "a calculated one from the Alexandria database"}, "values": {"sites": {"Ag": {"Vzz_1e21_V_per_m2": -0.185, "asymmetry": 0.0}, "Co": {"Vzz_1e21_V_per_m2": 9.51, "asymmetry": 0.0, "isotope": "59Co", "quadrupole_coupling_size_MHz": 96.6, "highest_NQR_line_MHz": 20.7}, "Sc": {"Vzz_1e21_V_per_m2": 2.42, "asymmetry": 0.0, "Vzz_axis": "along c", "isotope": "45Sc", "quadrupole_coupling_size_MHz": 12.9, "highest_NQR_line_MHz": 2.75}, "F": {"Vzz_1e21_V_per_m2": -4.62, "asymmetry": 0.56}}}, "ground_state": {"method": "r²SCAN+U", "program": "dft", "energy_above_hull_meV_per_atom": 54, "magnetic_order": "ferromagnetic", "kind_of_order_is_decided_in_this_method": false}, "notes_on_the_results": {"notes": ["The remaining notes are on the crystal's structure and ground state.", "The magnetic order is undecided, since the lowest states are too close to rank with confidence.", "The gap depends on the order: in r²SCAN+U and on the same k-points, another state, with opposed spins and no net moment, has a gap that is 0.09 eV wider.", "The electrons with a U may settle in several states, and this is the lowest that a search found in this cell."]}, "run_times": {"this_property": ["r²SCAN+U single point with electric field gradients (18 atoms, 196 k-points, spin-polarised): 12 s on 16 vCPUs (AMD EPYC)."]}}